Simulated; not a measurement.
{"formula": "K2FeGe3Se8", "space_group": "P2_1", "property": "a calculation that gave no result", "of": "relaxed structure and ground state", "method": {"name": "AM05", "program": "VASP 6.6.1", "in_general": "The crystal is relaxed with density functional theory in VASP, a plane-wave PAW code, using AM05, a GGA functional, with spin. DFT starts from a learned potential's guess (PET-MAD or PET-OMat) where that lies near the starting structure, and from the starting structure too where the guess goes far. A few collinear magnetic orders are tried wherever a moment survives, and the relaxation keeps the starting symmetry unless such an order lowers it. All this is at 0 K, for perfectly ordered crystals, without zero-point energy, spin–orbit coupling, a Hubbard U or long-range dispersion forces. VASP gives the energies, forces and stresses, and our own optimiser moves the atoms and the cell, with the stress corrected for the finite cutoff."}, "notes": ["Its times may leave out other runs that it had begun."], "structure": {"relaxed_in": null, "starting_structure": "a calculated one from the Materials Project", "before_relaxation": {"space_group": "P2_1", "cell": {"a": 7.582, "b": 12.625, "c": 17.846, "beta": 95.96}, "sites": [["K", "2a", 0.2229, 0, 0.0796], ["K", "2a", 0.2371, 0.6272, 0.5769], ["K", "2a", 0.2416, 0.6771, 0.2055], ["K", "2a", 0.258, 0.961, 0.6949], ["Fe", "2a", 0.0072, 0.3177, 0.0915], ["Fe", "2a", 0.4475, 0.8212, 0.3933], ["Ge", "2a", 0.0466, 0.2978, 0.5969], ["Ge", "2a", 0.2521, 0.2724, 0.9267], ["Ge", "2a", 0.2663, 0.2475, 0.2649], ["Ge", "2a", 0.2718, 0.3609, 0.4273], ["Ge", "2a", 0.3112, 0.3852, 0.7688], ["Ge", "2a", 0.4876, 0.8374, 0.8935], ["Se", "2a", 0.0084, 0.8927, 0.5247], ["Se", "2a", 0.0278, 0.1772, 0.1863], ["Se", "2a", 0.0289, 0.7333, 0.034], ["Se", "2a", 0.0569, 0.4449, 0.6875], ["Se", "2a", 0.2132, 0.6924, 0.3937], ["Se", "2a", 0.2235, 0.943, 0.8922], ["Se", "2a", 0.2246, 0.4322, 0.2998], ["Se", "2a", 0.2452, 0.4403, 0.0973], ["Se", "2a", 0.2774, 0.1991, 0.8014], ["Se", "2a", 0.2897, 0.4571, 0.894], ["Se", "2a", 0.2993, 0.1762, 0.3925], ["Se", "2a", 0.3161, 0.1976, 0.6], ["Se", "2a", 0.4106, 0.922, 0.2736], ["Se", "2a", 0.4441, 0.7281, 0.7779], ["Se", "2a", 0.4829, 0.9402, 0.5033], ["Se", "2a", 0.4987, 0.2022, 0.0069]]}}, "notes_on_the_results": {"notes": ["It was stopped before it finished."]}, "run_times": {"this_calculation": ["The learned potential PET-OMat, first guess at the structure, which DFT may not use (56 atoms): 21 s on 4 vCPUs (AMD EPYC).", "VASP, AM05 single point, 11 runs (56 atoms): from 9.3 min (4 k-points, spin-polarised, light settings) to 2.9 h (36 k-points, spin-polarised) on 32 vCPUs, summing to 9.5 h.", "The learned potential PET-OMat, finite-difference Hessian to precondition DFT's relaxation, 2 runs (56 atoms): 27 to 30 s each on 4 vCPUs (AMD EPYC).", "VASP, AM05 relaxation, 2 runs (56 atoms, spin-polarised): 2.1 h (6 k-points, 6 steps) and 3.8 h (16 k-points, 5 steps) on 32 vCPUs (AMD EPYC).", "VASP, AM05 single point with band energies, unfinished (56 atoms, 36 k-points, spin-polarised): 10 h on 32 vCPUs (Intel Xeon).", "Together these used 811 vCPU-hours."]}}